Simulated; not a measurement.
{"series": "Guests making the same hops into vacancies of amorphous Ta₄N₅, in which only the guest changes", "guest": "Be", "host": "amorphous Ta₄N₅", "what": "One Be atom on a site of Ta, hopping into a vacancy of that site's element beside it. A real glass needn't diffuse by vacancies, which can close up, above all when it's warm.", "method": "Plane-wave PAW DFT in our DFT code, in neutral cells at the host's own lattice, with a Gaussian smearing of 0.1 eV and no vibrational terms. r²SCAN relaxed the atoms to about 0.025 eV/Å, and ran climbing-image elastic bands to 0.06, at the one k-point (¼, ¼, ¼) and without the program's default test that a top has only one unstable direction. Its energies are single points with a search for lower electronic states, on a shifted 2×2×2 mesh, with a smooth cutoff centred on 510 eV, and are extrapolated to no smearing. PBEsol and RPBE have the same structures, scaled to the host's volume in that functional, with no relaxation or search of their own, so a very low barrier can come out negative. They start from r²SCAN's state, or for a foreign guest from V to Ni afresh, with a moment on it.", "search": "The learned potential PET-MAD-S 1.6 tried 24 random vacancies, each with up to three of its nearest like atoms. 24 stayed open at both ends of a hop with a barrier, and each took its easiest such hop. r²SCAN ran 12 of them for the host's own atom, and these are among those that it confirmed. So they aren't a fair sample of all its sites, and probably favour that atom over a guest. A guest starts from that atom's band. The potential also relaxed three bowed paths for it, and r²SCAN ran the lowest that went another way, if that was about as low. Other neighbours' hops, and the vacancy's way back round the guest, weren't tried.", "definitions": "The substitution energy is that of exchanging a host atom for the guest, with both elements as reservoirs. It and the binding count from any lower state to which the host relaxed once its atom was put back (host_settled_by_eV). A vacancy's formation energy is against its own element too. The binding is positive where the guest makes the vacancy cheaper to form. The barrier is the path's top over its start. The activation over the host's own atom is the guest's barrier, less that atom's on the same hop and less the binding. An element's reference is its crystal, relaxed in each functional: hexagonal close-packed Be; body-centred cubic Ta. A rate is (kT/h) exp(−barrier/kT), with that prefactor assumed, for a guest that is already at the start. It ignores the hop back, and so is no rate of diffusion. Neighbours lie within 0.45 Å of the sum of the two covalent radii. Charges and volumes are Bader's, and are null where the program warned of unstable basins at or beside the guest, and for Be, whose charges proved erratic. Moments are Hirshfeld's, and in a host that is otherwise no magnet a small one on the cell alone may be an artefact. atoms_near lists those within 3.6 Å of the guest, by their x, y and z from it in Å. band is at the one k-point, and gives each image's distance of the guest from its start in Å, and its energy in eV. Of the other bands, an unfinished one was usually stopped as too high, so its top is no saddle, and one to no well ends under 0.05 eV below its top. band's_warnings are the program's own codes. estimated_change_at_a_relaxed_volume_eV comes from the pressures and the bulk modulus, and isn't included in any value.", "lab_check": "This sort of host hasn't been checked. In metallic glasses, changes between guests in the main method's mean activation over the host's own atom missed those in measured activation energies of diffusion by 105% of their size.", "known_errors": "Sites differ, and one guest's barriers in one host scatter by a median 60% of their mean. A missed path leaves a barrier too high. Twice as many bowed paths from another seed moved 48 barriers by a mean of 0.000 eV (0.0% of their mean size). Going from the one k-point to the mesh moved 1309 barriers of voids and vacancies by a mean of 0.05 eV (5% of their mean size), and a 3×3×3 mesh then moved 16 voids' barriers by a mean of 0.02 eV (1% of their mean size). VASP's r²SCAN, on the same structures, differed from 23 barriers by a mean of 0.005 eV (0.5% of their mean size). The test of a top's order left 13 voids' barriers unchanged, 12 of them in metallic glasses. Three more, in trial cells of nitrides, gave no comparison, as the repeat found a lower start. No larger cell was tried.", "the_host": {"cells": "3 periodic cells with no surface, chosen from four or five for a low energy and no strong Bragg peak, though so small a cell can be partly ordered or demixed. Learned potentials quenched them from the melt (NEP89, under 1 GPa, at about 600 K/ps), with springs to keep hot anions from pairing. The learned PET-MAD-S 1.6 annealed each briefly and kept whichever of 330 or more local disturbances, swaps of unlike atoms among them, lowered it, and r²SCAN relaxed it to about zero stress. Such a glass can still settle further, and a deposited film can be more porous, less pure or crystalline.", "atoms_in_a_cell": {"N": 65, "Ta": 52}, "in_r²SCAN_without_spin": {"density_g_cm3": 12.26, "one_cell's_rough_bulk_modulus_GPa": 240, "states_at_the_Fermi_level_per_eV_and_atom": 0.22, "mean_Bader_charges_e": {"N": -1.66, "Ta": 2.08}}}, "over_the_hops": {"on_Ta_sites": {"substitution_energy_eV": {"count": 4, "mean": {"r²SCAN": 0.4, "PBEsol": 0.78, "RPBE": 0.32}, "r²SCAN's_range": [-0.69, 0.89], "r²SCAN's_standard_error": 0.37, "methods'_agreement_beyond_0.05_eV": {"on_each_member's_sign": {"agree": 4, "disagree": 0}, "on_each_pair's_order": {"agree": 5, "disagree": 1}}}, "binding_to_the_vacancy_eV": {"count": 1, "mean": {"r²SCAN": 0.23, "PBEsol": 0.15, "RPBE": 0.08}, "methods'_agreement_beyond_0.05_eV": {"on_each_member's_sign": {"agree": 1, "disagree": 0}}}, "barrier_eV": {"count": 2, "mean": {"r²SCAN": 0.3, "PBEsol": 0.22, "RPBE": 0.3}, "r²SCAN's_range": [0.05, 0.54], "r²SCAN's_standard_error": 0.24, "methods'_agreement_beyond_0.05_eV": {"on_each_member's_sign": {"agree": 1, "disagree": 0, "too_close_to_tell": 1}, "on_each_pair's_order": {"agree": 1, "disagree": 0}}}, "activation_over_the_host's_own_atom_eV": null}}, "hops": [{"hop": 1, "cell": 1, "between_sites_of": "Ta", "no_barrier": "From both sites the guest relaxed to within 1 Å of one place, so it makes no hop between them.", "doubts": ["At the start, the guest lies over 1 Å from its place in the hop of the host's own atom."], "substitution_energy_eV": {"r²SCAN": 0.71, "PBEsol": 1.11, "RPBE": 0.53}, "binding_to_the_vacancy_eV": {"r²SCAN": 0.23, "PBEsol": 0.15, "RPBE": 0.08}, "barrier_of_the_host's_own_atom_eV": {"r²SCAN": 1.34, "PBEsol": 1.49, "RPBE": 1.34}, "vacancy's_formation_energy_with_no_guest_eV": {"PBEsol": 1.95, "RPBE": 0.97}, "in_r²SCAN": {"with_no_vacancy": {"distance_from_the_site_Å": 0.9, "neighbours": {"N": {"count": 3, "shortest_Å": 1.64, "mean_Å": 1.67}, "Ta": {"count": 4, "shortest_Å": 2.74, "mean_Å": 2.83}}, "charge_e": null, "moment_μB": 0.0}, "at_the_start": {"neighbours": {"N": {"count": 3, "shortest_Å": 1.63, "mean_Å": 1.67}, "Ta": {"count": 2, "shortest_Å": 2.79, "mean_Å": 2.91}}, "charge_e": null, "moment_μB": 0.0, "atoms_near": "N -0.70 0.78 -1.25; N 0.88 1.01 1.00; N 0.10 -1.45 0.91; Ta 1.25 -0.30 2.47; N 2.31 0.90 -1.53; N -1.84 2.16 1.05; Ta 0.65 2.31 -1.87; N -0.14 -2.73 -1.55; Ta 1.05 -3.00 0.08; Ta 2.72 1.72 0.34; Ta -2.22 2.14 -1.15; Ta -1.55 -2.00 2.14; Ta 0.13 2.98 1.50; N -2.81 -0.67 1.75; Ta -1.97 0.98 2.59; N 2.50 -2.06 -1.08; N -0.53 -0.82 3.40"}}}, {"hop": 2, "cell": 1, "between_sites_of": "Ta", "left_the_site": "With no vacancy beside it, the guest slid 1.1 Å off the site.", "no_binding": "Beside the vacancy the guest led to an arrangement that is lower for the host's own atom too, and that gain would count as binding.", "doubts": ["Some of these results are doubtful; see the notes after them."], "barrier_eV": {"r²SCAN": 0.05, "PBEsol": -0.03, "RPBE": 0.09}, "end_over_start_eV": {"r²SCAN": -0.38, "PBEsol": -0.48, "RPBE": -0.27}, "substitution_energy_eV": {"r²SCAN": 0.89, "PBEsol": 1.32, "RPBE": 0.77}, "barrier_of_the_host's_own_atom_eV": {"r²SCAN": 0.24, "PBEsol": 0.23, "RPBE": 0.36}, "vacancy's_formation_energy_with_no_guest_eV": {"r²SCAN": 3.36, "PBEsol": 3.97, "RPBE": 2.84}, "log10_of_the_hop's_rate_per_s": {"100 °C": {"r²SCAN": 12.2, "PBEsol": 12.9, "RPBE": 11.6, "spread": 1.3}, "400 °C": {"r²SCAN": 12.7, "PBEsol": 13.1, "RPBE": 12.5, "spread": 0.6}}, "host_settled_by_eV": {"r²SCAN": 0.05}, "in_r²SCAN": {"with_no_vacancy": {"distance_from_the_site_Å": 1.1, "neighbours": {"N": {"count": 3, "shortest_Å": 1.62, "mean_Å": 1.66}, "Ta": {"count": 5, "shortest_Å": 2.74, "mean_Å": 2.78}}, "charge_e": null, "moment_μB": 0.0}, "at_the_start": {"neighbours": {"N": {"count": 2, "shortest_Å": 1.62, "mean_Å": 1.62}, "Ta": {"count": 4, "shortest_Å": 2.8, "mean_Å": 2.92}}, "charge_e": null, "moment_μB": 0.0, "atoms_near": "N 1.28 0.12 0.98; N 0.34 -0.90 -1.30; N 1.34 1.88 -1.28; N -2.51 -1.01 -0.21; Ta -2.62 0.98 -0.20; Ta 0.49 0.67 -2.80; Ta 0.63 0.03 2.88; Ta 2.07 2.07 0.65; N -0.72 -1.39 2.60; Ta 3.07 -0.77 0.74; Ta 1.69 -2.03 -1.96; Ta -0.59 2.71 1.77; N -1.47 -0.18 -3.00; N -1.01 1.14 3.24; Ta -2.39 -1.68 -2.07"}, "at_the_top": {"neighbours": {"N": {"count": 2, "shortest_Å": 1.58, "mean_Å": 1.6}, "Ta": {"count": 1, "shortest_Å": 2.88, "mean_Å": 2.88}}, "charge_e": null, "moment_μB": 0.0, "cell's_moment_μB": 0.2, "atoms_near": "N 0.28 -0.46 -1.48; N 1.23 0.67 0.80; N -2.40 -0.34 -0.34; N -0.71 -0.77 2.37; Ta 0.65 0.63 2.73; Ta 1.73 -1.47 -2.14; Ta -2.66 1.61 -0.36; Ta 3.08 -0.17 0.57; N 1.33 2.46 -1.46; N 2.28 -1.85 1.31; Ta 0.51 1.27 -2.99; Ta 2.03 2.64 0.47; Ta -2.30 -1.05 -2.22; N -1.42 0.45 -3.19; N 3.32 -0.47 -1.31"}, "moving_most_across_the_top": "the guest", "at_the_end": {"neighbours": {"N": {"count": 3, "shortest_Å": 1.69, "mean_Å": 1.72}, "Ta": {"count": 3, "shortest_Å": 2.86, "mean_Å": 2.95}}, "charge_e": null, "moment_μB": 0.0}, "jump_Å": 3.18, "neighbours_left_behind": 5, "other_atoms_that_moved_over_1_Å": [], "band": [[0.0, 0.0], [0.6, 0.09], [1.2, -0.29], [1.6, -0.59], [2.1, -0.68], [2.8, -1.06], [2.8, -0.83], [2.9, -0.93], [3.1, -0.79], [3.2, -0.53], [3.2, -0.43]], "band's_warnings": ["neb_end_point"], "moved_with_spin": false, "rise_in_the_cell's_pressure_from_start_to_top_GPa": -0.26, "estimated_change_at_a_relaxed_volume_eV": {"barrier": 0.0}}, "notes_on_the_results": {"doubts": ["Between its ends the band dips 0.6 eV below both, so the barrier isn't that of leaving the lowest state on the way.", "At the start, a host atom lies over 1 Å from its place in the hop of the host's own atom.", "At the end, a host atom lies over 1 Å from its place in the hop of the host's own atom."]}}, {"hop": 3, "cell": 3, "between_sites_of": "Ta", "no_barrier": "From both sites the guest relaxed to within 1 Å of one place, so it makes no hop between them.", "no_binding": "The guest's places with and without the vacancy are 1.5 Å apart, so the difference between two sites might count as binding.", "doubts": ["At the start, the guest lies over 1 Å from its place in the hop of the host's own atom."], "substitution_energy_eV": {"r²SCAN": 0.68, "PBEsol": 0.94, "RPBE": 0.64}, "barrier_of_the_host's_own_atom_eV": {"r²SCAN": 0.69, "PBEsol": 0.67, "RPBE": 0.8}, "vacancy's_formation_energy_with_no_guest_eV": {"r²SCAN": 1.88, "PBEsol": 2.37, "RPBE": 1.44}, "in_r²SCAN": {"with_no_vacancy": {"distance_from_the_site_Å": 0.4, "neighbours": {"N": {"count": 4, "shortest_Å": 1.73, "mean_Å": 1.77}, "Ta": {"count": 4, "shortest_Å": 2.69, "mean_Å": 2.78}}, "charge_e": null, "moment_μB": 0.0}, "at_the_start": {"neighbours": {"N": {"count": 4, "shortest_Å": 1.73, "mean_Å": 1.79}, "Ta": {"count": 2, "shortest_Å": 2.79, "mean_Å": 2.8}}, "charge_e": null, "moment_μB": 0.0}}}, {"hop": 4, "cell": 3, "between_sites_of": "Ta", "left_the_site": "With no vacancy beside it, the guest slid 1.0 Å off the site.", "no_binding": "The guest's places with and without the vacancy are 1.9 Å apart, so the difference between two sites would count as binding.", "barrier_eV": {"r²SCAN": 0.54, "PBEsol": 0.48, "RPBE": 0.51}, "end_over_start_eV": {"r²SCAN": -0.43, "PBEsol": -0.55, "RPBE": -0.38}, "substitution_energy_eV": {"r²SCAN": -0.69, "PBEsol": -0.27, "RPBE": -0.65}, "barrier_of_the_host's_own_atom_eV": {"r²SCAN": 1.38, "PBEsol": 1.4, "RPBE": 1.28}, "vacancy's_formation_energy_with_no_guest_eV": {"r²SCAN": 1.38, "PBEsol": 1.85, "RPBE": 1.02}, "log10_of_the_hop's_rate_per_s": {"100 °C": {"r²SCAN": 5.6, "PBEsol": 6.5, "RPBE": 6.0, "spread": 0.9}, "400 °C": {"r²SCAN": 9.1, "PBEsol": 9.6, "RPBE": 9.4, "spread": 0.5}}, "in_r²SCAN": {"with_no_vacancy": {"distance_from_the_site_Å": 1.0, "neighbours": {"N": {"count": 3, "shortest_Å": 1.63, "mean_Å": 1.69}, "Ta": {"count": 2, "shortest_Å": 2.59, "mean_Å": 2.62}}, "charge_e": null, "moment_μB": 0.0}, "at_the_start": {"neighbours": {"N": {"count": 4, "shortest_Å": 1.71, "mean_Å": 1.77}, "Ta": {"count": 4, "shortest_Å": 2.51, "mean_Å": 2.71}}, "charge_e": null, "moment_μB": 0.0, "atoms_near": "N 1.70 0.18 0.12; N -1.35 0.14 -1.09; N -0.34 -1.46 0.91; N -0.71 0.98 1.45; Ta 1.11 0.26 2.23; Ta -1.57 -1.95 -0.63; Ta -2.38 1.43 0.23; Ta -1.87 -0.61 2.20; N 1.39 2.17 -1.48; N 0.65 -0.15 -3.03; N -0.04 -2.60 -1.75; Ta 2.39 0.45 -1.99; Ta 2.59 2.17 0.31; N 1.66 2.24 2.09; N 2.26 -1.42 2.32; Ta -1.42 -0.08 -3.25; Ta -0.39 2.93 2.01; Ta 0.48 -2.68 2.34"}, "at_the_top": {"neighbours": {"N": {"count": 2, "shortest_Å": 1.62, "mean_Å": 1.63}, "Ta": {"count": 3, "shortest_Å": 2.45, "mean_Å": 2.7}}, "charge_e": null, "moment_μB": 0.0, "atoms_near": "N 1.31 0.86 0.40; N -0.76 -0.67 1.30; N -0.45 -1.62 -1.31; N -1.86 0.92 -0.79; Ta -2.18 -1.09 -0.25; Ta 0.56 0.98 2.46; N 0.25 0.69 -2.72; N -1.26 1.80 1.94; Ta 2.04 1.26 -1.72; N 2.45 -0.76 -1.92; Ta 0.81 -1.33 -2.86; N 1.82 -0.65 2.62; N 1.01 2.95 -1.15; Ta 0.07 -1.93 2.72; N 1.45 -2.73 1.37; Ta 3.14 0.17 1.27; Ta -2.32 0.14 2.55; Ta -1.83 0.72 -2.90; Ta -2.77 2.15 0.56"}, "moving_most_across_the_top": "the guest", "at_the_end": {"neighbours": {"N": {"count": 3, "shortest_Å": 1.65, "mean_Å": 1.66}, "Ta": {"count": 3, "shortest_Å": 2.59, "mean_Å": 2.76}}, "charge_e": null, "moment_μB": 0.0}, "jump_Å": 2.46, "neighbours_left_behind": 6, "other_atoms_that_moved_over_1_Å": [], "band": [[0.0, 0.0], [0.4, 0.18], [0.9, 0.5], [1.4, 0.25], [1.6, 0.04], [1.9, -0.21], [2.2, -0.38], [2.5, -0.44]], "moved_with_spin": false, "rise_in_the_cell's_pressure_from_start_to_top_GPa": 0.09, "estimated_change_at_a_relaxed_volume_eV": {"barrier": 0.0}}}], "run_times": ["r²SCAN relaxations and elastic bands in our DFT code, for a hop into a vacancy, 4 runs (116 atoms): 47 to 61 s each on one H200.", "searches for lower electronic states, and single points in r²SCAN, PBEsol and RPBE, in our DFT code, 5 runs (116 to 117 atoms): 42 to 170 s each on one H200.", "a search for paths on the learned potential PET-MAD-S 1.6, 4 runs (116 atoms): 55 to 722 s each on 4 vCPUs (AMD EPYC, Intel Xeon).", "r²SCAN relaxations and elastic bands in our DFT code, for a hop into a vacancy, 4 runs (116 atoms): 25 to 95 s each on one H100.", "searches for lower electronic states, and single points in r²SCAN, PBEsol and RPBE, in our DFT code, 11 runs (116 to 117 atoms): 44 to 168 s each on one H100.", "r²SCAN relaxations in our DFT code, of a guest on the host's site, 4 runs (117 atoms): 244 to 1,092 s each on 8 vCPUs (AMD EPYC, Intel Xeon).", "r²SCAN relaxation of an element's crystal in our DFT code, 2 runs (1 to 2 atoms): 7 to 11 s each on 8 vCPUs (AMD EPYC).", "PBEsol relaxation of an element's crystal in our DFT code, 2 runs (1 to 2 atoms): 6 to 8 s each on 8 vCPUs (AMD EPYC).", "RPBE relaxation of an element's crystal in our DFT code, 2 runs (1 to 2 atoms): 6 to 9 s each on 8 vCPUs (AMD EPYC)."]}